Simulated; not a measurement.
{"formula": "LiLaGe", "space_group": "P-62m", "property": "plasma frequency and Fermi velocity", "method": {"name": "r²SCAN", "program": "The DFT code and BoltzTraP2 26.3.1", "known_error": "In our tests on 28 metals, its plasma frequencies missed the measured ones by 13% in the median and were mostly too high, most of all in the magnets Fe and FeSn, at 1.7 and 2.6 times the measured."}, "caution": "Some of these results are doubtful; see the notes after them.", "structure": {"cell": {"a": 7.477, "c": 4.446}, "sites": [["Li", "3f", 0.2311, 0, 0], ["La", "3g", 0.5834, 0, 0.5], ["Ge", "1b", 0, 0, 0.5], ["Ge", "2c", "1/3", "2/3", 0]], "relaxed_in": "r²SCAN", "starting_structure": "a calculated one from the Open Quantum Materials Database"}, "values": {"plasma_frequency_eV": null, "rms_fermi_velocity_1e5_m_per_s": null, "resistivity_times_mean_free_path_1e-16_ohm_m2": null}, "ground_state": {"method": "r²SCAN", "program": "dft", "energy_above_hull_meV_per_atom": 0, "magnetic_order": "none"}, "notes_on_the_results": {"notes": ["BoltzTraP2 interpolated the bands from 9450 irreducible k-points. The sums over the Fermi surface are at 300 K, without spin–orbit coupling. The plasma frequency is Drude's, unscreened. All electrons are taken to have one mean free path λ, which isn't calculated. Correlations that make electrons heavier are left out. The figures below failed a check, so they are only a guide, and aren't given as values.", "The plasma frequency is 0.22 eV in the ab plane and 0.66 along c, with a root mean square of 0.42. The root-mean-square velocity is 4.30 × 10⁵ m/s. On their own k-mesh, these sums have 0.009 states per eV and atom at the Fermi level.", "The resistivity times λ is 3200 × 10⁻¹⁶ Ω m² in the ab plane and 591 along c, with a harmonic mean of 1300. A product of over 999 isn't given as a value, since it is only rough, and the k-mesh's noise can make it far too low.", "With under 0.02 states per eV and atom at the Fermi level the sums are unsure, since the k-meshes may miss or misjudge such small pockets of carriers. The valence and conduction bands overlap by next to nothing, if at all, so the number of carriers depends strongly on the temperature.", "The remaining notes are on the crystal's structure and ground state.", "The ground state's bands, in r²SCAN, touch or overlap only slightly, and that functional can close a real gap."]}, "run_times": {"this_property": ["r²SCAN single point with band energies, 2 runs (9 atoms, 175 k-points): 19 s (bands at 48 k-points) and 27 s (bands at 96 k-points) on 4 vCPUs (Intel Xeon).", "r²SCAN single point with band energies, 14 runs (9 atoms, 175 k-points): from 8 s (bands at 320 k-points) to 2.3 min (bands at 3,150 k-points) on 16 vCPUs, summing to 11 min.", "BoltzTraP2, band interpolation and Boltzmann transport, 5 runs (9 atoms, 5 bands): from 3 s (96 irreducible k-points) to 15 s (1,344 irreducible k-points) on 4 vCPUs (AMD EPYC), summing to 31 s.", "BoltzTraP2, band interpolation and Boltzmann transport, 2 runs (9 atoms, 5 bands): 76 s (3,600 irreducible k-points) and 9.6 min (9,450 irreducible k-points) on 32 vCPUs (AMD EPYC).", "Together these used 8.8 vCPU-hours."]}}